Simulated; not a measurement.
{"formula": "KMg4(PO4)3", "space_group": "Pnnm", "property": "spin–orbit splittings at the band edges", "method": {"name": "r²SCAN with spin–orbit coupling", "program": "dft", "known_error": "In our tests on 11 semiconductors with no atom heavier than tellurium, r²SCAN's split-off energies were typically 5% under the measured ones (in Carrier and Wei, arXiv:cond-mat/0403409), while its gaps are usually too narrow, and its spin splittings have had only one test against measurement (Sakano et al., arXiv:1205.3005)."}, "notes": ["The bands, and so the gap, were made self-consistent with spin–orbit coupling, with no atom moved.", "The crystal has an inversion, which with time reversal keeps every level twofold, so no band's spins are split.", "The remaining notes are on the crystal's structure and ground state.", "The gap in r²SCAN is typically 20 to 30% too narrow, by our tests."], "values": {"r²SCAN_gap_without_the_coupling_eV": 5.89, "r²SCAN_gap_with_the_coupling_eV": 5.89, "valence_top_at": "Γ", "conduction_bottom_at": "Γ", "valence_spin_splitting_meV": 0, "valence_spin_splitting_coefficient_α_eV_Å": 0, "conduction_spin_splitting_meV": 0, "conduction_spin_splitting_coefficient_α_eV_Å": 0}, "structure": {"cell": {"a": 9.554, "b": 16.392, "c": 6.153}, "sites": [["K", "4g", 0.1979, 0.0358, 0], ["Mg", "4g", 0.0374, 0.5913, 0], ["Mg", "4g", 0.4814, 0.6423, 0], ["Mg", "8h", 0.25, 0.798, 0.2463], ["P", "4g", 0.0436, 0.2222, 0], ["P", "4g", 0.2919, 0.4635, 0], ["P", "4g", 0.4538, 0.166, 0], ["O", "4g", 0.1068, 0.3107, 0], ["O", "4g", 0.1172, 0.7728, 0], ["O", "4g", 0.1329, 0.4791, 0], ["O", "4g", 0.3631, 0.5458, 0], ["O", "4g", 0.3832, 0.2541, 0], ["O", "4g", 0.385, 0.821, 0], ["O", "8h", 0.0924, 0.6214, 0.2968], ["O", "8h", 0.101, 0.1834, 0.2076], ["O", "8h", 0.1629, 0.9104, 0.3028]], "relaxed_in": "r²SCAN", "starting_structure": "a calculated one from the Materials Project"}, "ground_state": {"method": "r²SCAN", "program": "dft", "energy_above_hull_meV_per_atom": 0, "magnetic_order": "none"}, "notes_on_the_results": {"notes": ["Without the coupling, neither edge is a threefold level that lies clear of the other bands, so no split-off energy is given."]}, "run_times": {"this_property": ["r²SCAN+SOC single point with band energies (80 atoms, 12 k-points, with a search for the band edges over many further k-points): 49 s on 16 vCPUs (AMD EPYC)."]}}